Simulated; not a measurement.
{"formula": "Rb2Pb4O7", "space_group": "P-1", "property": "spin–orbit splittings at the band edges", "method": {"name": "r²SCAN with spin–orbit coupling", "program": "dft", "known_error": "In our tests on 11 semiconductors with no atom heavier than tellurium, r²SCAN's split-off energies were typically 5% under the measured ones (in Carrier and Wei, arXiv:cond-mat/0403409), while its gaps are usually too narrow, and its spin splittings have had only one test against measurement (Sakano et al., arXiv:1205.3005)."}, "notes": ["The bands, and so the gap, were made self-consistent with spin–orbit coupling, with no atom moved.", "The crystal has an inversion, which with time reversal keeps every level twofold, so no band's spins are split.", "Coordinates of k are in the reciprocal axes of the conventional cell.", "The remaining notes are on the crystal's structure and ground state.", "The gap in r²SCAN is typically 20 to 30% too narrow, by our tests."], "values": {"r²SCAN_gap_without_the_coupling_eV": 1.36, "r²SCAN_gap_with_the_coupling_eV": 1.38, "valence_top_at": "Γ", "conduction_bottom_at": "zone-boundary point k = (0, 0, 0.5)", "valence_spin_splitting_meV": 0, "valence_spin_splitting_coefficient_α_eV_Å": 0, "conduction_spin_splitting_meV": 0, "conduction_spin_splitting_coefficient_α_eV_Å": 0}, "structure": {"cell": {"a": 6.685, "b": 7.393, "c": 10.446, "alpha": 101.59, "beta": 99.19, "gamma": 90.01}, "sites": [["Rb", "2i", 0.0764, 0.3309, 0.3148], ["Rb", "2i", 0.4185, 0.6685, 0.685], ["Pb", "2i", 0.0924, 0.8512, 0.3755], ["Pb", "2i", 0.2423, 0.1079, 0.9678], ["Pb", "2i", 0.2659, 0.6622, 0.0635], ["Pb", "2i", 0.4043, 0.1494, 0.6237], ["O", "2i", 0.0463, 0.8464, 0.1668], ["O", "2i", 0.1497, 0.9376, 0.5965], ["O", "2i", 0.1542, 0.3365, 0.6197], ["O", "2i", 0.2277, 0.8115, 0.9043], ["O", "2i", 0.3412, 0.6614, 0.3666], ["O", "2i", 0.3517, 0.0626, 0.4043], ["O", "2i", 0.4621, 0.1556, 0.8328]], "relaxed_in": "r²SCAN", "starting_structure": "a calculated one from the Materials Project"}, "ground_state": {"method": "r²SCAN", "program": "dft", "energy_above_hull_meV_per_atom": 0, "magnetic_order": "none"}, "notes_on_the_results": {"notes": ["Without the coupling, neither edge is a threefold level that lies clear of the other bands, so no split-off energy is given."]}, "run_times": {"this_property": ["r²SCAN+SOC single point with band energies (26 atoms, 24 k-points, with a search for the band edges over many further k-points): 34 s on 16 vCPUs (AMD EPYC)."]}}